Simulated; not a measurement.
{"formula": "Mg2In", "space_group": "Pmmn", "property": "electric field gradients and quadrupole couplings", "method": {"name": "r²SCAN", "program": "dft", "known_error": "In our tests on 74 crystals, 83 quadrupole couplings of various elements lay typically 10% from the measured ones, and within 25% four times in five, though small ones can be far off."}, "notes": ["The gradients are for atoms at rest. Vzz is the tensor's principal value of largest size. A coupling is the size of eQVzz/h, for the isotope's tabulated quadrupole moment Q (Stone, IAEA, INDC(NDS)-0833, 2021). A site's number counts its element's sites in the structure's order.", "Spin–orbit coupling is left out, which can move the gradients at and beside In. In our tests it moved some heavy elements' by next to nothing, and Bi's in Bi₂Se₃ by over half."], "caution": "Some of these results are doubtful; see the notes after them.", "structure": {"origin_choice": 2, "cell": {"a": 3.351, "b": 4.888, "c": 8.301}, "sites": [["Mg", "2a", 0.25, 0.25, 0.1137], ["Mg", "2b", 0.25, 0.75, 0.5505], ["In", "2a", 0.25, 0.25, 0.7602]], "relaxed_in": "r²SCAN", "starting_structure": "a calculated one from the Alexandria database"}, "values": {"sites": {"Mg1": {"Vzz_1e21_V_per_m2": -0.4, "asymmetry": 0.2, "isotope": "25Mg", "quadrupole_coupling_size_MHz": 1.92, "highest_NQR_line_MHz": 0.571}, "Mg2": {"Vzz_1e21_V_per_m2": -0.25, "asymmetry": 0.59, "isotope": "25Mg", "quadrupole_coupling_size_MHz": 1.19, "highest_NQR_line_MHz": 0.336}, "In": {"Vzz_1e21_V_per_m2": 11.5, "asymmetry": 0.46, "Vzz_axis": "along a", "isotope": "115In", "quadrupole_coupling_size_MHz": 214, "highest_NQR_line_MHz": 35.0}}}, "ground_state": {"method": "r²SCAN", "program": "dft", "energy_above_hull_meV_per_atom": 9, "magnetic_order": "none"}, "notes_on_the_results": {"notes": ["By Löwdin's projections, In's p orbital along the axis of Vzz holds 0.86 electrons, and the two across it 1.30 each on average. These counts move charge from anions to cations, so they compare only between sites with like neighbours, and to about 0.03 electron. In our tests such counts followed large changes of a gradient, but not always those of about 10%.", "At Mg1 and Mg2, a coarser mesh of k-points may change the gradient by up to a quarter, or by 0.04 × 10²¹ V/m² where it is small.", "The remaining notes are on the crystal's structure and ground state.", "The crystal lies 9 meV per atom above another structure of this formula, one from the Materials Project in space group P-62m."]}, "run_times": {"this_property": ["r²SCAN single point with electric field gradients (6 atoms, 2,856 k-points): 10 s on 16 vCPUs (AMD EPYC).", "r²SCAN single point with electric field gradients (6 atoms, 1,400 k-points): 30 s on 4 vCPUs (Intel Xeon).", "r²SCAN single point (6 atoms, 588 k-points): 24 s on 4 vCPUs (Intel Xeon).", "Together these used 6.3 vCPU-minutes."]}}